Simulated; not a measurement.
{"film": "NiAl", "face": "NiAl(100)", "precursor": "Ni(Me-amd)2", "co_reactants": ["AlH(CH3)2"], "abbreviations": {"HMe-amd": "N,N'-dimethylacetamidine, C4H10N2", "Me-amd": "N,N'-dimethylacetamidinate, C4H9N2"}, "about": "A calculated cycle of thermal atomic layer deposition (ALD), in growth on one face of the film itself, so it says nothing of nucleation on another material. Its values are calculated, and use a measurement only where they say so. The precursor and the process may never have been tried, and volatility wasn't calculated. * marks an adsorbed species, (g) a gas and (s) a solid. Formulas show which atoms are joined, and no multiple bonds.", "caveat": "In rev-vdW-DF2's tests of this slab with Cl, CO and an adatom, a finer k-mesh than the energies' moved an energy of adsorption by up to 0.02 eV (1.4%), a wider cell (where the site was the same) by 0.007 eV (0.4%), and more held layers by 0.03 eV (1.9%), where the percentages are of those energies' mean size.", "series": ["Thermal ALD on NiAl(100) with AlH(CH3)2, in which the metal's precursor changes", "Thermal ALD on NiAl(100) from Ni(Me-amd)2, in which the co-reactant changes", "Thermal ALD from Ni(Me-amd)2 and AlH(CH3)2, in which the film or its face changes"], "conditions": "Ni(Me-amd)2 at 10 Pa for 2 s, then AlH(CH3)2 at 100 Pa for 10 s, each followed by 5 s in vacuum. Single AlH(CH3)2 units are in equilibrium with larger molecules, which are taken to land as such units with no barrier.", "method": {"slab": "The slab was cut from the crystal at rev-vdW-DF2's lattice (a = 2.881 Å), and is 8.6 Å thick, with its lowest 57% of atoms held and Al outermost. In rev-vdW-DF2 its surface energy is 26% above that of the lowest face that was tried, (110), at chemical potentials midway between those of the film's equilibria with its two neighbouring solids.", "dft": "Plane-wave PAW DFT in our DFT code. Each adsorbed fragment and each step was calculated alone on a slab about 11 to 14 Å wide. Learned potentials proposed poses and paths, and rev-vdW-DF2 gave the structures and the adsorbates' harmonic vibrations. r²SCAN+rVV10, optB88-vdW and RPBE are single points on those. optB88-vdW is close kin to rev-vdW-DF2, so their agreement shows little. RPBE has no dispersion, and can leave a molecule unbound on those structures, which acts as a false barrier to its landing, so its kinetics means little for bulky precursors.", "network": "The steps were listed by rule: the loss of each ligand, the scissions of small fragments, chosen transfers of H and of ligands, and the ways to volatile products. A step outside that list may be faster. A metal complex or silane that any of our cycles doses is taken only in the pose in which it lands, even where a step makes it on the face. Some have a form that is lower by 0.2 to about 2 eV, so such a step can be far too slow. A larger ligand breaks down only by the one or two routes that a rough search with the learned potential PET-MAD found easiest, and takes H in one order. That choice matters: for one Ru precursor, adding other cycles' carbon fragments cut the growth 7 to 600 times, and the precursor's own deposition thousands of times. The co-reactant by itself runs on all this cycle's steps, which depend on the precursor's ligands, so its own deposit, and whether growth counts as self-limited, can differ greatly between cycles on one face.", "rates": "Harmonic transition-state theory, on the adsorbates' own modes less a saddle's lowest, with those under 50 cm⁻¹ raised to that, and ideal gases with their full entropy. There's no tunnelling, and equivalent paths count once. Diffusion and a molecule's landing in its adsorbed state are assumed to have no barrier. An atom joins or leaves a solid, with no barrier, as a bare adatom. On a flat face a lone one usually lies well above the solid, so the last ligand may leave more easily at a real step or island. A metal atom can also do so with one of the face's O, as at a kink, and in a further run with one halogen. Either can give etching, which may or may not be real. Where DFT's layers of a compound film's own elements, or of Al or Zn, gather into islands, atoms also pass straight between those and the solids, which can speed etching as well as growth, though a step's values are a lone adatom's. Other atoms first have to leave theirs.", "simulation": "Our own mean-field rate equations, with 15 sites a nm² and nothing fitted to measurements, ran from the clean face for up to 100 cycles. Residues can go on building up for thousands, so even a growth that isn't marked as still changing may later fall, or stop. By-products never return, one with a metal, Si or B but no C or H leaves no faster than its vapour pressure in that functional allows (where it isn't also a reactant, and the calculated solids and 100 Pa of O2 can make it up; RPBE's is often many powers of ten above the others', and can give false etching), and the face keeps its structure. In a cycle, residues stay on top and block the face, and a solid that their chemical potentials favour is only noted. The precursor was also run by itself, on the steps that all its cycles on this face share, and once more with its metal's carbides, nitrides, oxides and phosphides free to grow and one atomic layer of the film within reach. Any carbon of its own can also become graphite, with no barrier, in a third such run, and in no other. In those three its own O, and its N except on a nitride, are crowded as its other fragments are. No other solid has a surface of its own, so the model can miss the growth of an oxide that ends a real window. The cycles ended sooner only where they repeated exactly, or were very slow to integrate. Any others are marked as still changing if their deposit varied by over 5% plus 0.005 atoms a nm² in the last 30, unless they swing. A swing's mean can depend on the time steps. The metal and each calculated compound of the film's two elements can grow, with no barrier to nucleation or to mixing, though a bare metal atom reaches a compound only through its pure solid, and one atomic layer of the earlier film can react in each cycle, or in the whole of a reactant's run by itself. Many windows rest on that depth. Bare foreign adatoms that are under 1e-20 a site name no solid, unless the face also holds islands of them, or bare carbon chains.", "crowding": "A fragment's binding weakens as in DFT's layers of it, or of one with the same two or more atoms other than H, and steeply beyond the densest, which a small cell can make too sharp for a large ligand. Any other, and NH3, is raised by the layer's spreading pressure times its van der Waals footprint, and if it's volatile by at most its binding. Any attraction in DFT's layers is left out, unless single atoms gather into islands. A gas with a calculated vapour pressure counts as volatile above 1e-4 Pa, a sharp switch that can itself start or stop the growth. Only this cycle's own layers lend their curves, so another cycle on this face may crowd the same fragment differently. A molecule that may lie on top of the layer takes almost no room, so one that evaporates slowly can pile up past a layer. A metal complex's saddle is raised as its reactants are, and any other by the mean of its two sides. There are no hydrogen bonds between unlike species, so NH3 and H2O are hindered too much. In 5678 of our rev-vdW-DF2 calculations of a fragment or a saddle in a layer of another, made after this rule was chosen, the mean rise was 0.52 eV, and 0.80 eV by this rule, whose mean error was 0.50 eV (77% of the rises' mean size). 40% of those layers were of O, CO, Cl or F, and 75% on pure metals. A full layer can jam, since a step's products need their whole size in it, which can give a false lack of growth. Growth can be very sensitive to those sizes: making one residue 7% smaller cut one cycle's a hundredfold, and giving fragments that differ only in H their own sizes, in place of one, moved some onsets by over 200 K, in several functionals alike. The model also assumes that H crowds only H, that bare metal atoms crowd only each other, that a co-reactant's own O, N, halogen, Si, B, Al or Zn species crowd only each other (but for O beside a halide or oxide precursor), and that all the rest crowd each other. In DFT's layers those groups do crowd each other. The assumption stands in for a real layer's defects and for reactions on top of it, so the groups' amounts can add up to more than a real face holds. One further run has a single group. Where a layer was calculated in two cells, and its lone fragment binds more strongly in the wider one than in the narrower, that gain is left out, as is any smaller repulsion."}, "checks_against_measurements": ["This model missed our pass mark against published processes (70% of each outcome right, and temperatures within 50 K, better than guessing their median and 75% in order). So did an earlier version, whose cases guided its changes. It ran at its own doses, on flat faces, and is fitted to no case, but wasn't built blind to any. Growth counted, self-limited or not, at any temperature that the paper tried, unless one foreign solid stayed favoured. The figures are rev-vdW-DF2's. Its new cases are too few for a pass. Of 6 processes that grew the metal, it grew it in 3, but all of those are just old cases with one more dose. In 6 that grew an oxide or a nitride, it grew no metal, but nothing else either. Many of the published ones are only upper bounds, and one is disputed. On the old cases, which are no test of the changes, it grew the metal in 19 of the 24 that did (RPBE in 4, and rev-vdW-DF2 in 2 if every adsorbate crowds every other), and wrongly in 3 of the 11 that didn't. It was off by 78 K (16%; +58 K) in 18 lowest reported temperatures of growth, against 47 K for guessing, and by 267 K (50%; +255 K) in 8 of decomposition, or 126 K (24%; +37 K) with graphite, against 86 K. Temperatures outside 50 to 650 °C count as those ends, and without graphite 9 of the 15 precursors didn't decompose below 650 °C. Most of the processes that grew the metal burn the ligands of Ru, Rh or Ir, and none confirms the model's growth from a chloride, or of a silicide or an aluminide.", "The model also missed our pass mark on published processes for Co, Cu, Ni, Pt, W and four nitrides, with no silicide or aluminide among them. They were listed beforehand, but the model was then changed after runs on closely related cycles, and a few weren't calculated. In rev-vdW-DF2 it grew the metal in 13 of 15 that did (7 if every adsorbate crowds every other, and 4 in RPBE), though two of those were only a Cu precursor's own decomposition. The count stayed at 13 until more of nitrogen's steps were added, which made it 14, but that came after these results had been seen, so the gain is no test. It grew the metal in just 2 of 12 more that had been set aside as poorer tests. It grew a conducting nitride in 2 of 10 that did, and only from 450 °C. Of 28 that gave an oxide, another nitride or nothing, it wrongly grew the conductor in 11 (4 with that crowding), and nothing in 14. With O₂ or O₃ as the only co-reactant, all 12 processes of Co, Cu, Ni and W really gave oxides, but it gave the metal in 7. It was off by a mean 122 K (23% of the absolute temperature; +89 K with its sign) in 11 lowest reported temperatures of growth, most of all on the nitrides, against 79 K for guessing their median. In 11 temperatures of decomposition, many only bounds and none on Cu or Ni, it was off by 264 K (51%; +264 K), or 135 K (26%; +84 K) with graphite, against 66 K. Those figures count as 650 °C the 2 that didn't grow below that, and the 7 that didn't decompose (1 with graphite).", "Against the tabulated enthalpies of 26 whole reactions of 12 precursors (halides, carbonyls and RuO₄), for each molecule of precursor, the mean absolute error was 1.57 eV (47% of the mean size) in rev-vdW-DF2, 1.59 (47%) in r²SCAN+rVV10, 1.94 (57%) in optB88-vdW and 1.76 (52%) in RPBE. Every one was too far uphill in every method, so the methods' spread doesn't show this error. VASP repeated three of them in all but RPBE, and was a further 0.05 to 0.36 eV uphill (2% to 13% of the error). In rev-vdW-DF2, 93 differences between them of over 0.3 eV (5.1 on average) were 15% off, and 95% had the right sign. So rev-vdW-DF2 missed our pass mark (0.5 eV and 15%). For 3 that burn two precursors' ligands, the mean absolute error was 5.53 eV (8.9% of the mean size) in rev-vdW-DF2, 4.46 (7.1%) in r²SCAN+rVV10, 5.67 (9.1%) in optB88-vdW and 4.88 (7.8%) in RPBE. So rev-vdW-DF2 missed our pass mark (the same).", "Against 15 barriers of small molecules on Ru, Rh, Ir and NiAl, derived from measurements (three are those of functionals that match molecular beams, one of them RPBE), the mean absolute error was 0.41 eV (46% of the mean size) in rev-vdW-DF2, 0.50 (55%) in r²SCAN+rVV10, 0.35 (39%) in optB88-vdW and 0.16 (18%) in RPBE. On average rev-vdW-DF2 put the 7 from the gas 0.56 eV (77%) too low, the 5 splittings on the surface 0.29 eV (31%) too low and the 3 recombinations 0.28 eV (22%) too high. In rev-vdW-DF2, 29 differences between them of over 0.2 eV (0.87 on average) were 58% off, and 86% had the right sign. So rev-vdW-DF2 missed our pass mark (0.2 eV and 25%, with differences under 50% off and 85% right in sign). RPBE met it. Trends between faces are barely tested. No measured case had a halogen, a precursor or a large ligand, or was on Mo or a silicide.", "Against 9 binding energies of H, O and small molecules on Ru, Rh and Ir, derived from measurements, the mean absolute error was 0.33 eV (29% of the mean size) in rev-vdW-DF2, 0.49 (43%) in r²SCAN+rVV10, 0.33 (29%) in optB88-vdW and 0.29 (25%) in RPBE. In rev-vdW-DF2, all of them were too strong. RPBE's error is mostly that of NH₃ and two alkanes, which it binds too weakly or not at all. In rev-vdW-DF2, 7 differences between them of over 0.2 eV (0.61 on average) were 25% off, and 100% had the right sign. So rev-vdW-DF2 missed our pass mark (0.2 eV and 25%, with differences under 50% off and 85% right in sign). Trends between faces are barely tested. No measured case had a halogen, a precursor or a large ligand, or was on Mo or a compound."], "this_network": {"fragments": 65, "steps": {"with a saddle": 99, "with no saddle on their lowest proposed path": 1, "with an estimated top": 2}, "layers": 15}, "how_steps_are_given": "Each functional's list is the reaction energy and the barrier (electronic, in eV), and log10 of the rate constant per second at 200, 300 and 400 °C. All are for the bare face, and count from reactants that lie apart, so crowding changes them. A rate is the constant times each reactant's coverage, and a landing's is for one site at its dose's pressure. The bonds and the prefactor are rev-vdW-DF2's, and the prefactor goes with the electronic barrier at 300 °C. The lists of fastest steps rank only scissions, chosen transfers and desorption, and not additions or most other reverse steps, which may be faster.", "cycle": {"simulation": "rev-vdW-DF2's at 50 °C", "outcome": "unlimited growth, off the film's composition, with solid AlN favoured; the co-reactant by itself, from the clean face, goes on depositing its own metal", "its last cycle's balance for each Ni atom, to two figures, without traces but with side reactions, which an endless supply of gas can make huge": "Ni(Me-amd)2(g) + 7.1 [AlH(CH3)2]2(g) + 78 AlH(CH3)2(g) → 0.013 Ni2Al3(s) + 0.97 NiAl3(s) + 27 Al(s) + 1.3 Al(Me-amd)(CH3)2(g) + 0.57 AlH2(Me-amd)(g) + 61 Al(CH3)3(g) + 0.11 CH3NC(CH3)NCH2(g) + 46 H2(g)", "doubt": "For its gases to leave at 50 °C, the model's crowding has to weaken their binding: Al(Me-amd)(CH3)2's by at least 1.6 eV and AlH2(Me-amd)'s by at least 2.2 eV. On a real face they may stay, or react in another way.", "route": "One closed route along that cycle's net flows, for one unit of NiAl3. Others run beside it, so its net reaction needn't be the balance.", "net": {"reaction": "Ni(Me-amd)2(g) + 11 AlH(CH3)2(g) → NiAl3(s) + 2 Al(Me-amd)(CH3)2(g) + 6 Al(CH3)3(g) + 11/2 H2(g)", "electronic energy, and free energy at 200, 300 and 400 °C with each gas at 1 bar, in eV": {"rev-vdW-DF2": [-10.57, -9.92, -9.86, -9.79], "r²SCAN+rVV10": [-11.26, -10.62, -10.55, -10.48], "optB88-vdW": [-10.13, -9.49, -9.42, -9.35], "RPBE": [-9.75, -9.1, -9.04, -8.97]}, "agreement": "The functionals agree on the sign at 300 °C, where they differ by up to 1.51 eV, or 16% of its mean size.", "by_other_methods": {"about": "Enthalpy at 298 K, partly from measurement. The gases and the solid's free atoms are in each method, in Gaussians, with rev-vdW-DF2's vibrations. The atoms condense by their elements' measured enthalpies of sublimation (CRC Handbook, 2000), and a compound forms from its elements in rev-vdW-DF2. It has no spin–orbit coupling, whose lowering of a heavy atom would put deposition further downhill. No rate or simulation uses it. Against the tabulated enthalpies of 12 reductions of gaseous halides and oxides by H₂, the mean absolute error was 0.46 eV (20% of the mean size) in ωB97M-V, 0.55 (23%) in ωB97M(2) and 0.35 (15%) in CCSD(T). So ωB97M-V missed our pass mark (0.5 eV and 15%). On the 26 reactions by which the slabs' methods were checked, the mean absolute error was 0.72 eV (21% of the mean size) in ωB97M-V, 0.85 (25%) in ωB97M(2) and 0.32 (9.4%) in CCSD(T). On the 3 that burn ligands, the mean absolute error was 1.68 eV (2.7% of the mean size) in ωB97M-V, 1.68 (2.7%) in ωB97M(2) and 0.32 (2.1%) in CCSD(T) (on the 1 that gave a value). No scored case had Rh or Ir. The double hybrid ωB97M(2) can break down on Ni and Co complexes: it gives 4.0 eV for Ni(CO)4 → Ni + 4 CO, over twice CCSD(T)'s 1.9. No scored case had Co.", "enthalpy_at_25_°C_eV": {"CCSD(T)": -10.21, "ωB97M-V": -10.51, "ωB97M(2)": -9.59}}}, "doses": [{"dose": "Ni(Me-amd)2", "sum": "Ni(Me-amd)2(g) + 2 AlH2(CH3)* + 2 Al(CH3)* + Al* → NiAl3(s) + 2 Al(Me-amd)(CH3)2(g) + 4 H*", "steps": [{"step": "Ni(Me-amd)2(g) → Ni(Me-amd)2*", "rev-vdW-DF2": [0.0, 3.7, 3.7, 3.7], "r²SCAN+rVV10": [-6.67, 0.0, 3.7, 3.7, 3.7], "optB88-vdW": [-6.45, 0.0, 3.7, 3.7, 3.7], "RPBE": [-3.64, 0.0, 3.7, 3.7, 3.7]}, {"step": "Ni(Me-amd)2* → Ni(Me-amd)* + Me-amd*", "rev-vdW-DF2": [10.8, 11.1, 11.4], "r²SCAN+rVV10": [-0.75, 0.27, 10.3, 10.7, 11.0], "optB88-vdW": [-1.07, 0.2, 11.0, 11.3, 11.5], "RPBE": [-0.96, 0.33, 9.7, 10.2, 10.5], "bonds_at_the_saddle": "Ni–C 2.43 Å", "log10_prefactor": 13.1}, {"step": "Ni(Me-amd)* → Ni(CH3NC(CH3)NCH2)* + H*", "rev-vdW-DF2": [-0.15, 7.9, 8.8, 9.5], "r²SCAN+rVV10": [-0.19, 0.5, 9.0, 9.7, 10.2], "optB88-vdW": [-0.19, 0.67, 7.2, 8.2, 8.9], "RPBE": [-0.29, 7.2, 8.2, 9.0], "bonds_at_the_saddle": "C–H 1.61 Å", "log10_prefactor": 14.0}, {"step": "Ni(CH3NC(CH3)NCH2)* → Ni* + CH3NC(CH3)NCH2*", "rev-vdW-DF2": [-0.29, 0.83, 4.5, 5.9, 6.9], "r²SCAN+rVV10": [-0.19, 0.96, 3.1, 4.7, 5.9], "optB88-vdW": [-0.33, 0.82, 4.6, 6.0, 7.0], "RPBE": [-0.46, 0.96, 3.0, 4.7, 5.9], "bonds_at_the_saddle": "Ni–C 2.70 Å", "log10_prefactor": 13.2}, {"step": "AlH2(CH3)* → AlH(CH3)* + H*", "times": "2", "rev-vdW-DF2": [-0.14, 0.38, 9.5, 10.2, 10.7], "r²SCAN+rVV10": [-0.11, 0.47, 8.6, 9.4, 10.0], "optB88-vdW": [-0.16, 0.38, 9.6, 10.2, 10.7], "RPBE": [-0.2, 0.36, 9.7, 10.3, 10.8], "bonds_at_the_saddle": "Al–H 3.11 Å", "log10_prefactor": 13.5}, {"step": "AlH(CH3)* → AlH* + CH3*", "times": "2", "rev-vdW-DF2": [0.72, 4.8, 6.0, 6.9], "r²SCAN+rVV10": [-0.16, 0.81, 3.7, 5.2, 6.2], "optB88-vdW": [-0.27, 0.71, 4.9, 6.1, 7.0], "RPBE": [-0.18, 0.88, 3.0, 4.6, 5.7], "bonds_at_the_saddle": "Al–C 3.27 Å", "log10_prefactor": 12.3}, {"step": "AlH* → Al* + H*", "times": "2", "rev-vdW-DF2": [-0.28, 0.42, 8.7, 9.4, 10.0], "r²SCAN+rVV10": [-0.34, 0.47, 8.2, 9.1, 9.7], "optB88-vdW": [-0.27, 0.46, 8.3, 9.1, 9.7], "RPBE": [-0.15, 0.58, 7.0, 8.1, 8.8], "bonds_at_the_saddle": "Al–H 2.79 Å", "log10_prefactor": 13.2}, {"step": "CH3NC(CH3)NCH2* + H* → Me-amd*", "rev-vdW-DF2": [0.91, 2.9, 4.5, 5.6], "r²SCAN+rVV10": [0.31, 0.98, 2.1, 3.8, 5.1], "optB88-vdW": [0.21, 2.4, 4.1, 5.3], "RPBE": [0.39, 1.14, 0.4, 2.5, 3.9], "bonds_at_the_saddle": "C–H 1.66 Å", "log10_prefactor": 12.5}, {"step": "Al(CH3)* + Me-amd* → Al(Me-amd)(CH3)*", "times": "2", "rev-vdW-DF2": [0.2, 0.9, 2.5, 4.3, 5.5], "r²SCAN+rVV10": [0.13, 0.91, 2.4, 4.2, 5.4], "optB88-vdW": [0.2, 0.96, 1.9, 3.7, 5.1], "RPBE": [0.46, 0.96, 1.8, 3.7, 5.0], "bonds_at_the_saddle": "Al–N 2.50 Å", "log10_prefactor": 12.2}, {"step": "Al(Me-amd)(CH3)* + CH3* → Al(Me-amd)(CH3)2*", "times": "2", "rev-vdW-DF2": [0.53, 1.03, 1.4, 3.2, 4.6], "r²SCAN+rVV10": [0.47, 1.03, 1.4, 3.3, 4.6], "optB88-vdW": [1.11, 0.5, 2.5, 4.0], "RPBE": [0.77, 1.31, -1.6, 0.8, 2.5], "bonds_at_the_saddle": "Al–C 3.57 Å", "log10_prefactor": 12.3}, {"step": "Al(Me-amd)(CH3)2* → Al(Me-amd)(CH3)2(g)", "times": "2", "rev-vdW-DF2": [3.07, 3.07, -10.3, -4.7, -0.7], "r²SCAN+rVV10": [3.34, 3.34, -13.2, -7.0, -2.8], "optB88-vdW": [3.16, 3.16, -11.3, -5.5, -1.5], "RPBE": [1.04, 1.04, 11.3, 13.1, 13.1], "log10_prefactor": 22.3}, {"step": "Ni* → Ni(s)", "reaction_energy_eV": {"rev-vdW-DF2": 0.21, "r²SCAN+rVV10": -0.05, "optB88-vdW": 0.28, "RPBE": 0.38}}, {"step": "1/3 Ni(s) + Al* → 1/3 NiAl3(s)", "times": "3", "reaction_energy_eV": {"rev-vdW-DF2": -0.03, "r²SCAN+rVV10": -0.04, "optB88-vdW": 0.03, "RPBE": -0.04}}]}, {"dose": "AlH(CH3)2", "sum": "11 AlH(CH3)2(g) + 4 H* → 6 Al(CH3)3(g) + 2 AlH2(CH3)* + 2 Al(CH3)* + Al* + 11/2 H2(g)", "steps": [{"step": "AlH(CH3)2(g) → AlH(CH3)2*", "times": "11", "rev-vdW-DF2": [-2.17, 0.0, 3.7, 4.8, 4.9], "r²SCAN+rVV10": [-2.44, 0.0, 2.7, 4.1, 4.8], "optB88-vdW": [-2.15, 0.0, 3.6, 4.7, 4.9], "RPBE": [-1.47, 0.0, 4.6, 5.0, 4.9]}, {"step": "AlH(CH3)2* → AlH(CH3)* + CH3*", "times": "11", "rev-vdW-DF2": [0.0, 12.6, 12.6, 12.6], "r²SCAN+rVV10": [-0.63, 0.02, 12.4, 12.4, 12.4], "optB88-vdW": [-0.71, 0.0, 12.7, 12.7, 12.7], "RPBE": [-0.81, 0.0, 12.7, 12.7, 12.6], "bonds_at_the_saddle": "Al–C 2.36 Å", "log10_prefactor": 12.6}, {"step": "AlH(CH3)* → Al(CH3)* + H*", "times": "8", "rev-vdW-DF2": [-0.27, 0.37, 9.7, 10.3, 10.8], "r²SCAN+rVV10": [-0.23, 0.46, 8.7, 9.5, 10.1], "optB88-vdW": [-0.31, 0.37, 9.7, 10.4, 10.8], "RPBE": [-0.34, 0.35, 9.9, 10.5, 10.9], "bonds_at_the_saddle": "Al–H 2.79 Å", "log10_prefactor": 13.6}, {"step": "Al(CH3)* + CH3* → Al(CH3)2*", "times": "6", "rev-vdW-DF2": [0.82, 0.88, 2.4, 4.0, 5.1], "r²SCAN+rVV10": [0.79, 1.7, 3.4, 4.7], "optB88-vdW": [0.89, 0.9, 2.2, 3.8, 5.0], "RPBE": [0.97, 1.04, 0.7, 2.6, 3.9], "bonds_at_the_saddle": "Al–C 2.98 Å", "log10_prefactor": 11.7}, {"step": "Al(CH3)2* + CH3* → Al(CH3)3*, with no saddle by assumption", "times": "6", "note": "Many starts of Al(CH3)3* fell apart as they relaxed on the learned potential PET-MAD, so the simulation lets it split and rejoin with no saddle, beside any path that has one. DFT didn't test that.", "reaction_energy_eV": {"rev-vdW-DF2": 0.74, "r²SCAN+rVV10": 0.69, "optB88-vdW": 0.77, "RPBE": 0.96}}, {"step": "Al(CH3)3* → Al(CH3)3(g)", "times": "6", "rev-vdW-DF2": [1.49, 1.49, 3.5, 6.1, 7.9], "r²SCAN+rVV10": [1.74, 1.74, 0.9, 3.9, 6.0], "optB88-vdW": [1.47, 1.47, 3.7, 6.2, 8.0], "RPBE": [0.5, 0.5, 13.0, 13.1, 13.1], "log10_prefactor": 19.2}, {"step": "AlH(CH3)* + H* → AlH2(CH3)*", "times": "3", "rev-vdW-DF2": [0.14, 0.52, 7.7, 8.6, 9.3], "r²SCAN+rVV10": [0.11, 0.58, 7.0, 8.1, 8.8], "optB88-vdW": [0.16, 0.54, 7.5, 8.4, 9.1], "RPBE": [0.2, 0.56, 7.2, 8.2, 8.9], "bonds_at_the_saddle": "Al–H 3.11 Å", "log10_prefactor": 13.2}, {"step": "AlH2(CH3)* → AlH2* + CH3*", "note": "Its lowest proposed path had no saddle. Any further barrier is the height of a pose on that path over the lowest one.", "rev-vdW-DF2": [-0.07, 0.62, 6.1, 7.3, 8.2], "r²SCAN+rVV10": [-0.02, 0.65, 5.8, 7.0, 7.9], "optB88-vdW": [-0.1, 0.64, 5.9, 7.2, 8.0], "RPBE": [-0.03, 0.77, 4.5, 6.0, 7.0], "log10_prefactor": 12.8}, {"step": "AlH2* → AlH* + H*", "rev-vdW-DF2": [-0.29, 0.29, 9.9, 10.4, 10.7], "r²SCAN+rVV10": [-0.25, 0.37, 9.1, 9.7, 10.2], "optB88-vdW": [-0.33, 0.31, 9.7, 10.2, 10.6], "RPBE": [-0.35, 0.41, 8.6, 9.3, 9.8], "bonds_at_the_saddle": "Al–H 2.90 Å", "log10_prefactor": 13.0}, {"step": "AlH* → Al* + H*", "values": "as above"}, {"step": "2 H* → H2*", "times": "11/2", "rev-vdW-DF2": [1.0, 1.2, 0.7, 2.9, 4.5], "r²SCAN+rVV10": [1.13, 1.35, -0.9, 1.6, 3.4], "optB88-vdW": [1.07, 1.28, -0.2, 2.2, 3.9], "RPBE": [0.84, 1.16, 1.1, 3.3, 4.8], "bonds_at_the_saddle": "H–H 0.83 Å", "log10_prefactor": 13.5}, {"step": "H2* → H2(g)", "times": "11/2", "rev-vdW-DF2": [0.04, 0.04, 11.3, 11.2, 11.1], "r²SCAN+rVV10": [0.03, 0.03, 11.4, 11.3, 11.2], "optB88-vdW": [0.05, 0.05, 11.2, 11.1, 11.0], "RPBE": [0.0, 0.0, 11.7, 11.5, 11.4], "log10_prefactor": 11.5}]}]}, "competing_reactions": {"fastest_steps_of_each_reactant_and_ligand": {"Ni(Me-amd)2*": [{"step": "Ni(Me-amd)2* → Ni(Me-amd)* + Me-amd*", "values": "as above"}, {"step": "Ni(Me-amd)2* → Ni(CH3NC(CH3)NCH2)(Me-amd)* + H*", "rev-vdW-DF2": [4.2, 5.6, 6.7], "r²SCAN+rVV10": [-0.57, 1.0, 3.6, 5.1, 6.2], "optB88-vdW": [-0.7, 0.92, 4.5, 5.9, 6.9], "RPBE": [-0.67, 1.15, 2.1, 3.9, 5.2], "bonds_at_the_saddle": "C–H 1.63 Å", "log10_prefactor": 14.0}, {"step": "Ni(Me-amd)2* + H* → Ni(Me-amd)* + HMe-amd*", "rev-vdW-DF2": [-3.8, -0.9, 1.2], "r²SCAN+rVV10": [-0.56, 1.57, -4.0, -1.1, 1.0], "optB88-vdW": [-0.65, 1.66, -5.0, -1.8, 0.4], "RPBE": [-0.7, 1.58, -4.1, -1.1, 0.9], "bonds_at_the_saddle": "Ni–N 2.03 Å, N–H 1.45 Å", "log10_prefactor": 12.8}, {"step": "Ni(Me-amd)2* → Ni(Me-amd)2(g)", "rev-vdW-DF2": [-43.5, -31.8, -23.6], "r²SCAN+rVV10": [6.67, 6.67, -47.2, -34.9, -26.3], "optB88-vdW": [6.45, 6.45, -44.8, -32.9, -24.6], "RPBE": [3.64, 3.64, -15.0, -8.3, -3.6], "log10_prefactor": 23.8}], "AlH(CH3)2*": [{"step": "AlH(CH3)2* → AlH(CH3)* + CH3*", "values": "as above"}, {"step": "AlH(CH3)2* → Al(CH3)2* + H*", "rev-vdW-DF2": [-0.11, 0.43, 9.4, 10.1, 10.6], "r²SCAN+rVV10": [-0.07, 0.52, 8.3, 9.2, 9.9], "optB88-vdW": [-0.13, 0.42, 9.4, 10.1, 10.6], "RPBE": [-0.17, 0.42, 9.4, 10.1, 10.6], "bonds_at_the_saddle": "Al–H 3.35 Å", "log10_prefactor": 13.8}, {"step": "AlH(CH3)2* → AlH(CH3)2(g)", "rev-vdW-DF2": [2.17, 2.17, -4.7, -0.8, 1.9], "r²SCAN+rVV10": [2.44, 2.44, -7.5, -3.2, -0.1], "optB88-vdW": [2.15, 2.15, -4.4, -0.6, 2.1], "RPBE": [1.47, 1.47, 2.8, 5.3, 7.1], "log10_prefactor": 18.3}], "Me-amd*": [{"step": "Me-amd* → CH3CNCH3* + CH3N*", "rev-vdW-DF2": [-0.27, 0.28, 10.9, 11.4, 11.7], "r²SCAN+rVV10": [-0.2, 0.25, 11.2, 11.6, 11.9], "optB88-vdW": [-0.37, 0.26, 11.1, 11.5, 11.8], "RPBE": [-0.44, 0.2, 11.7, 12.1, 12.3], "bonds_at_the_saddle": "N–C 1.98 Å", "log10_prefactor": 13.8}, {"step": "Me-amd* → CH3NC(CH3)NCH2* + H*", "rev-vdW-DF2": [0.69, 6.8, 7.8, 8.6], "r²SCAN+rVV10": [-0.31, 0.67, 6.9, 7.9, 8.7], "optB88-vdW": [-0.21, 0.74, 6.3, 7.4, 8.2], "RPBE": [-0.39, 0.75, 6.1, 7.3, 8.1], "bonds_at_the_saddle": "C–H 1.66 Å", "log10_prefactor": 13.9}], "CH3*": [{"step": "CH3* → CH2* + H*", "rev-vdW-DF2": [-0.2, 1.3, -0.3, 1.8, 3.4], "r²SCAN+rVV10": [-0.18, 1.35, -0.9, 1.4, 2.9], "optB88-vdW": [-0.26, 1.34, -0.7, 1.5, 3.0], "RPBE": [-0.08, 1.41, -1.5, 0.8, 2.5], "bonds_at_the_saddle": "C–H 1.59 Å", "log10_prefactor": 13.2}, {"step": "CH3* → CH3(g)", "rev-vdW-DF2": [2.71, 2.71, -12.1, -7.3, -4.0], "r²SCAN+rVV10": [2.61, 2.61, -11.1, -6.5, -3.3], "optB88-vdW": [2.72, 2.72, -12.2, -7.4, -4.1], "RPBE": [2.31, 2.31, -7.9, -3.9, -1.0], "log10_prefactor": 16.5}]}, "the_precursor_alone": {"about": "One dose and purge of the precursor on the clean face at 400 °C, in rev-vdW-DF2's simulation.", "gases_given_off_less_taken_up_per_nm2": {"HCN(g)": 1100, "CH3CHNCH3(g)": 1100, "H2(g)": 910, "Ni(Me-amd)2(g)": -900, "CH3NC(CH3)NCH2(g)": 670, "CH3(g)": 0.16, "CH4(g)": 0.075}, "left_on_each_nm2": {"Ni*": 12, "CHCN*": 3.6, "C*": 3.2, "Al(Me-amd)*": 0.42, "N*": 0.056}, "doubt": "For its gases to leave at 400 °C, the model's crowding has to weaken their binding: CH3NC(CH3)NCH2's by at least 1.4 eV. On a real face they may stay, or react in another way.", "one_of_its_routes": "Ni(Me-amd)2(g) → Ni(s) + CH3NC(CH3)NCH2(g) + CH3CHNCH3(g) + HCN(g) + H2(g)", "steps": [{"step": "Ni(Me-amd)2(g) → Ni(Me-amd)2*", "values": "as above"}, {"step": "Ni(Me-amd)2* → Ni(Me-amd)* + Me-amd*", "values": "as above"}, {"step": "Ni(Me-amd)* → Ni(CH3NC(CH3)NCH2)* + H*", "values": "as above"}, {"step": "Ni(CH3NC(CH3)NCH2)* → Ni* + CH3NC(CH3)NCH2*", "values": "as above"}, {"step": "Me-amd* → CH3CNCH3* + CH3N*", "values": "as above"}, {"step": "CH3NC(CH3)NCH2* → CH3NC(CH3)NCH2(g)", "rev-vdW-DF2": [4.25, 4.25, -24.7, -17.0, -11.6], "r²SCAN+rVV10": [4.57, 4.57, -28.1, -19.8, -14.0], "optB88-vdW": [4.35, 4.35, -25.7, -17.8, -12.3], "RPBE": [3.0, 3.0, -11.4, -6.0, -2.2], "log10_prefactor": 20.4}, {"step": "CH3N* → CH2N* + H*", "rev-vdW-DF2": [-0.05, 0.36, 10.2, 10.7, 11.0], "r²SCAN+rVV10": [-0.11, 0.28, 11.1, 11.4, 11.6], "optB88-vdW": [-0.06, 0.41, 9.7, 10.2, 10.6], "RPBE": [0.09, 0.45, 9.3, 9.9, 10.3], "bonds_at_the_saddle": "C–H 1.63 Å", "log10_prefactor": 13.8}, {"step": "CH2N* → HCN* + H*", "rev-vdW-DF2": [0.68, 7.3, 8.3, 9.1], "r²SCAN+rVV10": [0.67, 7.4, 8.4, 9.1], "optB88-vdW": [-0.27, 0.67, 7.4, 8.4, 9.2], "RPBE": [-0.11, 0.72, 6.9, 8.0, 8.8], "bonds_at_the_saddle": "C–H 1.96 Å", "log10_prefactor": 14.3}, {"step": "CH3CNCH3* + H* → CH3CHNCH3*", "rev-vdW-DF2": [0.19, 0.71, 5.8, 7.2, 8.1], "r²SCAN+rVV10": [0.14, 0.7, 5.9, 7.2, 8.2], "optB88-vdW": [0.25, 0.78, 5.1, 6.5, 7.6], "RPBE": [0.17, 0.61, 6.9, 8.0, 8.8], "bonds_at_the_saddle": "C–H 1.49 Å", "log10_prefactor": 13.4}, {"step": "CH3CHNCH3* → CH3CHNCH3(g)", "rev-vdW-DF2": [2.46, 2.46, -7.3, -2.9, 0.2], "r²SCAN+rVV10": [2.66, 2.66, -9.4, -4.6, -1.3], "optB88-vdW": [2.55, 2.55, -8.3, -3.7, -0.5], "RPBE": [1.4, 1.4, 3.9, 6.4, 8.1], "log10_prefactor": 18.7}, {"step": "HCN* → HCN(g)", "rev-vdW-DF2": [2.45, 2.45, -8.5, -4.0, -0.9], "r²SCAN+rVV10": [2.57, 2.57, -9.7, -5.0, -1.7], "optB88-vdW": [2.52, 2.52, -9.2, -4.6, -1.4], "RPBE": [1.72, 1.72, -0.7, 2.5, 4.6], "log10_prefactor": 17.5}, {"step": "2 H* → H2*", "values": "as above"}, {"step": "H2* → H2(g)", "values": "as above"}, {"step": "Ni* → Ni(s)", "values": "as above"}]}, "by_thermodynamics": {"about": "Each reactant's most favourable overall reaction by itself or with the film, whatever its rate, among the calculated solids and this network's gases, by rev-vdW-DF2's free energy at 300 °C.", "Ni(Me-amd)2": {"reaction": "23/2 NiAl(s) + Ni(Me-amd)2(g) → 5/2 Ni5Al3(s) + 4 AlN(s) + 7/2 C(s) + 9/2 CH4(g)", "electronic energy, and free energy at 200, 300 and 400 °C with each gas at 1 bar, in eV": {"rev-vdW-DF2": [-12.3, -13.9, -14.15, -14.4], "r²SCAN+rVV10": [-12.71, -14.31, -14.57, -14.81], "optB88-vdW": [-13.36, -14.96, -15.22, -15.46], "RPBE": [-10.34, -11.93, -12.19, -12.44]}, "agreement": "The functionals agree on the sign at 300 °C, where they differ by up to 3.03 eV, or 22% of its mean size."}, "AlH(CH3)2": {"reaction": "2 NiAl(s) + AlH(CH3)2(g) → Ni2Al3(s) + 1/4 C(s) + 7/4 CH4(g)", "electronic energy, and free energy at 200, 300 and 400 °C with each gas at 1 bar, in eV": {"rev-vdW-DF2": [-2.04, -1.97, -1.98, -1.99], "r²SCAN+rVV10": [-2.14, -2.07, -2.08, -2.09], "optB88-vdW": [-1.98, -1.91, -1.92, -1.93], "RPBE": [-1.93, -1.87, -1.88, -1.88]}, "agreement": "The functionals agree on the sign at 300 °C, where they differ by up to 0.20 eV, or 10% of its mean size."}}, "decomposition_in_the_gas": {"method": "Single points in Gaussian bases in our DFT code, on PBE0-D3(BJ) structures, for the single steps that a search with the learned potential OrbMol-v2 found likeliest. Saddles have transition-state theory's rates, and bonds that break without one a ceiling, from rejoining at every collision. The rates are for 10 Pa of the vapour in 100 Pa of N2, and are forward ones alone, so less is lost where the products rejoin. Surfaces, chains and routes of several steps aren't counted, and can be far faster. Against 5 measured rates of silanes' and aluminium alkyls' eliminations at high pressure, the rates were off by a mean factor of 18.1 in ωB97M-V, 19.8 in PBE0-D3(BJ) and 86.0 in r²SCAN-D4. As free-energy barriers, in ωB97M-V, 8 differences between them of over 0.2 eV (0.68 on average) were 29% off, and 100% had the right sign. So ωB97M-V missed our pass mark (tenfold, with differences under 50% off and 85% right in sign). No transition metal's rate was checked, nor the slowing at low pressure. These rates aren't in the simulation.", "Ni(Me-amd)2": {"fastest_at_400_°C": "Ni(Me-amd)2 → NiH(Me-amd) + CH3NC(CH3)NCH2", "doubts": ["Some of these results are doubtful; see the notes after them."], "log10 of a ceiling on the calculated channels' forward rate per second at 200, 300 and 400 °C": {"ωB97M-V": [-7.4, -2.3, 1.3], "PBE0-D3(BJ)": [-8.8, -3.4, 0.4], "r²SCAN-D4": [-7.5, -3.5, -0.3], "ωB97M(2)": [-10.5, -4.7, -1.8], "CCSD(T)": [-9.3, -5.1, -1.8]}, "notes_on_the_results": {"doubts": ["The fastest channel, Ni(Me-amd)2 → NiH(Me-amd) + CH3NC(CH3)NCH2, needs a change of spin, so its real rate may be lower by many powers of ten.", "ωB97M-V's energy of Ni(Me-amd)2 → NiH(Me-amd) + CH3NC(CH3)NCH2 is 43 kJ/mol below CCSD(T)'s 326 (both electronic), so the main value is unsure.", "The energy of Ni(Me-amd)2 → NiH(Me-amd) + CH3NC(CH3)NCH2 by ωB97M(2) lies 43 kJ/mol outside the other functionals' 283 to 305 (all electronic). Either side may be wrong."]}}, "AlH(CH3)2": {"fastest_at_400_°C": "AlH(CH3)2 → AlH(CH3) + CH3", "log10 of a ceiling on the calculated channels' forward rate per second at 200, 300 and 400 °C": {"ωB97M-V": [-20.9, -14.0, -9.5], "PBE0-D3(BJ)": [-19.9, -12.5, -7.8], "r²SCAN-D4": [-18.8, -11.5, -6.9], "ωB97M(2)": [-21.1, -13.9, -9.3], "CCSD(T)": [-20.2, -13.2, -8.7]}, "notes_on_the_results": {"doubts": ["The splitting of Al2H2(CH3)4 or Al3H3(CH3)6 isn't counted as decomposition. In ωB97M-V, under 0.1% of the formula units in 10 Pa are single AlH(CH3)2 at 100 °C, and 99.9% at 400 °C. The total lacks their reactions with each other, and the oligomers' own channels."]}}}}, "simulated_growth": {"about": "Simulated every 25 °C. Growth is the metal's atoms a nm² in the last cycle, and counts from 0.15. It's unlimited, as in chemical vapour deposition, if it's over 30 or if a dose of the precursor by itself still deposits over a quarter as much after 200 to 1,900 s of it, on the shared steps, which lack any traps or routes that this cycle's add. That deposit may then still be changing, by tenfold or more. What one reactant deposits otherwise is named at about that share, and etching is a net loss of the metal. Such rates assume an endless supply of gas. Self-limited growth needn't be saturated, since the cycle may clear the residues that stop a reactant by itself. A window is where growth is self-limited, the metal's share of the deposit is within 9 at.% of the film's, the precursor doesn't go on depositing with its residues, and no foreign solid is named. One is named only if it's favoured at the end of every dose (in unlimited growth, of the precursor's), among the elements and the incomplete set of compounds, nearly all binary, that were calculated. The face also has to hold over one atom a nm² of each of its foreign elements, even if only in whole ligands, so a solid may be favoured within a window too. Of several, the one that gains most for each of its atoms is named, though another may be more stable. Where the cycles swing, and no solid passes that test in all of them, one that passes it in over half of them is named. All four functionals put every checked deposition from a halide, a carbonyl or RuO4 too far uphill, by about half of its enthalpy's mean size, so a lack of growth, or etching, may be false even where they agree.", "doubt": "Any metal from the precursor by itself grows at this compound face's rates, though it would soon cover the face, so such growth may be false. As the precursor lands, a ligand already lets go of much of its hold on the metal, so its binding includes that, and its first barriers aren't those of the whole molecule. Whether a search finds such a form is partly chance, and can make similar precursors' binding differ by over 2 eV. The precursor's carbon has no sink in the model's main runs, so any that stays shuts the face, and limits the growth by assumption. A lack of deposition by the precursor alone, or a window's upper end, is therefore no sign that it's stable. In the other limit, if its carbon can also become graphite with no barrier, which may be too easy, the precursor alone first goes on depositing at 50 °C in rev-vdW-DF2. Only bare C atoms and chains become graphite, so any other fragments can jam the face, and delay that by over 100 K. At 225 °C in RPBE the cycles don't settle, but swing, and their mean is given. Such swings need the model's uniform layer, and may not be real. Near or below the simulated amounts of C*, DFT's layers rebuild the face or react, so their saturation is unsure, and a real face may go on reacting.", "rev-vdW-DF2": {"outcomes": {"50 °C": "unlimited growth, off the film's composition, with solid AlN favoured; the co-reactant by itself, from the clean face, goes on depositing its own metal", "75 to 225 °C": "unlimited growth, off the film's composition, with solid C favoured; the co-reactant by itself, from the clean face, goes on depositing its own metal", "250 to 350 °C": "unlimited growth, off the film's composition, with solid C favoured; a dose converts or removes nearly all of the main solid within reach, so the amounts may depend on that assumed depth; the co-reactant by itself, from the clean face, goes on depositing its own metal", "375 °C": "the cycles deposit an excess of the co-reactant's metal, off the film's composition, with solid C favoured; the co-reactant by itself, from the clean face, goes on depositing its own metal", "400 to 425 °C": "the cycles deposit an excess of the co-reactant's metal, with solid C favoured; the co-reactant by itself, from the clean face, goes on depositing its own metal", "450 °C": "unlimited growth, off the film's composition, with solid C favoured; the co-reactant by itself, from the clean face, goes on depositing its own metal; the precursor by itself deposits more if its residues can form Ni3C (which is unstable to its elements at 300 °C, and so stands for an impure film)", "475 to 650 °C": "unlimited growth, off the film's composition, with solid C favoured; a dose converts or removes nearly all of the main solid within reach, so the amounts may depend on that assumed depth; the co-reactant by itself, from the clean face, goes on depositing its own metal"}, "°C": [100, 200, 300, 400], "Ni in a cycle": [130, 0.0089], "Al in a cycle": [680, 8000, 54000, 220000, 560000, 840000, 1000000], "Ni from the precursor alone, with no sink for its carbon": [0, 0, 0.32], "the same if its residues can form solids": [0.022, 0.021, 0.19], "Ni from the precursor alone, if its residues can form solids, and its carbon graphite, with no barrier": [0.022, 0.021, 0.19], "atoms from AlH(CH3)2 alone, in one dose after a long exposure of the clean face": [680, 8000, 54000, 220000, 560000, 840000, 1000000], "still_changing_in_the_last_cycle": "50, 100 to 125 and 250 °C", "C left in broken ligands by its first dose": [7.1]}, "r²SCAN+rVV10": {"°C": [100, 200, 300, 400], "Ni in a cycle": [8.4, 0.81], "Al in a cycle": [140, 2600, 29000, 140000, 470000, 1000000], "Ni from the precursor alone, with no sink for its carbon": [0.024, 0.0054, 0.0076], "the same if its residues can form solids": [0.02, 0.018, 0.0056], "Ni from the precursor alone, if its residues can form solids, and its carbon graphite, with no barrier": [0.02, 0.018, 0.0056], "atoms from AlH(CH3)2 alone, in one dose after a long exposure of the clean face": [3.1, 140, 2600, 29000, 140000, 470000, 1000000], "still_changing_in_the_last_cycle": "50 to 75, 150 and 300 °C", "earlier_cycles_that_did_grow_where_the_last_doesn't,_if_ten_or_more": {"75 °C": 19}, "C left in broken ligands by its first dose": [8.4]}, "optB88-vdW": {"°C": [100, 200, 300, 400], "Ni in a cycle": [4.7, 6.5], "Al in a cycle": [100, 1300, 38000, 140000, 260000, 350000], "Ni from the precursor alone, with no sink for its carbon": [0.39, 0.014, 0, 0], "the same if its residues can form solids": [0.016, 0.013, 0.023], "Ni from the precursor alone, if its residues can form solids, and its carbon graphite, with no barrier": [220, 0.016, 0.017, 0.37], "atoms from AlH(CH3)2 alone, in one dose after a long exposure of the clean face": [100, 1300, 9800, 48000, 140000, 260000, 350000], "C left in broken ligands by its first dose": [6.6]}, "RPBE": {"outcomes": {"50 °C": "no growth of NiAl, with solid AlN favoured; the co-reactant by itself, from the clean face, goes on depositing its own metal", "75 to 150 °C": "unlimited growth, off the film's composition, with solid C favoured", "175 to 275 °C": "unlimited growth, off the film's composition, with solid C favoured; the co-reactant by itself, from the clean face, goes on depositing its own metal", "300 °C": "the cycles deposit an excess of the co-reactant's metal, with solid C favoured; the co-reactant by itself, from the clean face, goes on depositing its own metal", "325 to 550 °C": "unlimited growth, off the film's composition, with solid C favoured; the co-reactant by itself, from the clean face, goes on depositing its own metal", "575 to 650 °C": "unlimited growth, off the film's composition, with solid C favoured; the co-reactant by itself, from the clean face, goes on depositing its own metal; the precursor by itself deposits more if its residues can form Ni3C (which is unstable to its elements at 300 °C, and so stands for an impure film)"}, "°C": [100, 200, 300, 400], "Ni in a cycle": [59, 22, 0.082, 16, 23], "Al in a cycle": [0.32, 64, 790, 6200, 31000, 64000], "Ni from the precursor alone, with no sink for its carbon": [3.0, 70, 1100, 54, 890], "Ni from the precursor alone, if its residues can form solids, and its carbon graphite, with no barrier": [3.0, 70, 1100, 16], "atoms from AlH(CH3)2 alone, in one dose after a long exposure of the clean face": [0.091, 3.8, 65, 790, 6200, 31000, 64000], "still_changing_in_the_last_cycle": "50, 150 and 275 to 325 °C", "where_the_layer_swings_from_cycle_to_cycle_so_that_the_last_ones'_mean_is_given": "200 to 225 °C", "C left in broken ligands by its first dose": [6.3, 2.2, 2.1, 2.5, 4.6, 4.4, 3.4], "at_50_°C_where_the_cycles_give_no_growth": {"most_limiting_step": "2 H* → H2*, in the dose and purge of AlH(CH3)2. Its barrier on the bare face is 1.16 eV. Made ten times faster both ways, it raises the growth a few cycles later from 0.096 to 0.42, the most of 14 tried that pile up no residue. Over the last 20 of 200 more cycles the mean growth is 0.42 with that haste, and 0.0068 without."}}, "rev-vdW-DF2, if every adsorbate crowds every other": {"50 to 75 °C": "no growth of NiAl, with solid AlN favoured", "100 °C": "no growth of NiAl, with solid AlN favoured; the co-reactant by itself, from the clean face, goes on depositing its own metal", "125 to 150 °C": "no growth of NiAl, with solid C favoured; the co-reactant by itself, from the clean face, goes on depositing its own metal", "200 to 250 °C": "unlimited growth, off the film's composition, with solid C favoured; the co-reactant by itself, from the clean face, goes on depositing its own metal", "275 °C": "the cycles deposit an excess of the co-reactant's metal, off the film's composition, with solid AlN favoured; a dose converts or removes nearly all of the main solid within reach, so the amounts may depend on that assumed depth; the co-reactant by itself, from the clean face, goes on depositing its own metal", "300 °C": "unlimited growth, off the film's composition, with solid AlN favoured; the co-reactant by itself, from the clean face, goes on depositing its own metal", "325 to 350 °C": "growth, off the film's composition, with solid AlN favoured; the co-reactant by itself, from the clean face, goes on depositing its own metal", "375 to 400 °C": "the cycles deposit an excess of the co-reactant's metal, off the film's composition, with solid AlN favoured; the co-reactant by itself, from the clean face, goes on depositing its own metal", "425 to 450 °C": "the cycles deposit an excess of the co-reactant's metal, off the film's composition, with solid AlN favoured; a dose converts or removes nearly all of the main solid within reach, so the amounts may depend on that assumed depth; the co-reactant by itself, from the clean face, goes on depositing its own metal", "475 to 650 °C": "unlimited growth, off the film's composition, with solid AlN favoured; a dose converts or removes nearly all of the main solid within reach, so the amounts may depend on that assumed depth; the co-reactant by itself, from the clean face, goes on depositing its own metal"}}, "one_simulated_cycle": {"about": "Cycle 100 of rev-vdW-DF2's simulation at 50 °C, on each nm². Only the largest amounts are given.", "doses": [{"dose": "Ni(Me-amd)2", "gases_given_off_less_taken_up": {"Al(Me-amd)(CH3)2(g)": 0.34, "CH3NC(CH3)NCH2(g)": 0.029}, "left_after_its_purge": {"Al*": 12, "H*": 6.7, "AlH2(CH3)*": 4.9, "Al(CH3)*": 1.4, "AlH(CH3)*": 0.24}, "change_in_solids": {"Al(s)": -0.61, "NiAl3(s)": 0.25}}, {"dose": "AlH(CH3)2", "gases_given_off_less_taken_up": {"AlH(CH3)2(g)": -20, "Al(CH3)3(g)": 16, "[AlH(CH3)2]2(g)": -1.9, "AlH2(Me-amd)(g)": 0.15, "CH3CHNCH3(g)": 0.0054}, "left_after_its_purge": {"Al*": 12, "Al(CH3)*": 0.76, "AlH(CH3)*": 0.2}, "change_in_solids": {"Al(s)": 7.7}}], "atoms_still_piling_up_in_each_cycle": {"H": 0.0082}}, "simulated_window_up_to_400_°C": {"rev-vdW-DF2": "none", "r²SCAN+rVV10": "none", "optB88-vdW": "none", "RPBE": "none", "agreement": "No functional has one.", "rev-vdW-DF2, if every adsorbate crowds every other": "none"}}